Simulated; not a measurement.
{"formula": "KSb(PO4)2", "space_group": "R-3", "property": "spin–orbit splittings at the band edges", "method": {"name": "r²SCAN with spin–orbit coupling", "program": "dft", "known_error": "In our tests on 11 semiconductors with no atom heavier than tellurium, r²SCAN's split-off energies were typically 5% under the measured ones (in Carrier and Wei, arXiv:cond-mat/0403409), while its gaps are usually too narrow, and its spin splittings have had only one test against measurement (Sakano et al., arXiv:1205.3005)."}, "notes": ["The bands, and so the gap, were made self-consistent with spin–orbit coupling, with no atom moved.", "The crystal has an inversion, which with time reversal keeps every level twofold, so no band's spins are split.", "Coordinates of k are in the reciprocal axes of the conventional cell.", "The remaining notes are on the crystal's structure and ground state.", "The gap in r²SCAN is typically 20 to 30% too narrow, by our tests."], "values": {"r²SCAN_gap_without_the_coupling_eV": 4.08, "r²SCAN_gap_with_the_coupling_eV": 4.07, "valence_top_at": "zone-boundary point k = (0, 0, 1.5)", "conduction_bottom_at": "Γ", "valence_spin_splitting_meV": 0, "valence_spin_splitting_coefficient_α_eV_Å": 0, "conduction_spin_splitting_meV": 0, "conduction_spin_splitting_coefficient_α_eV_Å": 0}, "structure": {"cell": {"a": 4.784, "c": 25.423}, "sites": [["K", "3a", 0, 0, 0], ["Sb", "3b", 0, 0, 0.5], ["P", "6c", 0, 0, 0.2355], ["O", "6c", 0, 0, 0.2936], ["O", "18f", 0.017, 0.3787, 0.8792]], "relaxed_in": "r²SCAN", "starting_structure": "a calculated one from the Materials Project"}, "ground_state": {"method": "r²SCAN", "program": "dft", "energy_above_hull_meV_per_atom": 0, "magnetic_order": "none"}, "notes_on_the_results": {"notes": ["Without the coupling, neither edge is a threefold level that lies clear of the other bands, so no split-off energy is given."]}, "run_times": {"this_property": ["r²SCAN+SOC single point with band energies (12 atoms, 64 k-points, with a search for the band edges over many further k-points): 10 s on 16 vCPUs (AMD EPYC)."]}}